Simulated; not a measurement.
{"property": "formation energy and charge levels of a defect in a 2D semiconductor or insulator", "host": "monolayer HfS₂ (1T)", "formula": "HfS2", "defect": "an adatom of W", "symbol": "W_ad", "series": ["Adatoms on monolayer HfS₂, with what is put in changing", "Monolayers with W as an adatom, with the host changing"], "method": "Plane-wave PAW DFT in our DFT code, on a free-standing monolayer that repeats only in its plane, with no symmetry and no vibrations. r²SCAN+rVV10 made 109 rough relaxations in a cell of 36 sites at one k-point, from different sites, remade bonds, random moves and net spins, and from the lowest neutral shapes among 120 relaxations in a learned potential. The search had no starts from the learned potential PET-MAD. In 3,051 other cases its starts gave a neutral form over 0.1 eV (4% of a typical gap) below the other first starts' in 1.0%, and such a form of another defect in 2.4%. That test covered only neutral states. r²SCAN+rVV10 relaxed the lowest few at each charge in the main cell of 108 sites at Γ, and HSE06, which has no dispersion here, relaxed the lowest few of those, and each charge's shape at the next. r²SCAN+rVV10 also tried HSE06's lowest. rev-vdW-DF2 relaxed only r²SCAN+rVV10's lowest, or failing that HSE06's. Each of these three functionals has its own lattice, which is held. Forces were brought under 0.025 eV/Å. The charges from −2 to +2 were tried. The screened hybrid is a single point on HSE06's structure. It is r²SCAN with a share of exact exchange that follows the sheet's calculated screening, from 10% at short range to 100% at long range. Spin–orbit coupling is only in the values that name it, which are single points with any moment along the normal. Each listed charge's lowest state in the main cell was tested by our DFT code's search for lower electronic states. A charged cell is corrected to a lone defect by our own form of the dielectric-slab correction (after Komsa and others, Phys. Rev. X 4, 031044), with r²SCAN+rVV10's static polarisabilities and the far atoms' potentials.", "lab_check_and_known_error": "This kind missed its lab check for levels, sites and ionisation energies, and passed it for the type of doping. The levels were measured by tunnelling in Mo and W dichalcogenides on substrates, while these sheets are free, and are themselves uncertain by 0.1 to 0.35 eV. With spin–orbit shifts added, HSE06's one-electron levels missed 21 measured depths by 0.30 eV on average (14% of the gap, against a mark of 10%), mostly by being shallower, and ordered 87% of clearly different pairs rightly. Its charge transition levels missed 12 by 0.29 eV (15%), the screened hybrid's by 0.27 (14%), and both ordered only 55% rightly. HSE06 had the measured type of doping in 24 of 26 cases, and the site, shape or spin in 10 of 14, some of them measured on thicker crystals, and two hosts' ionisation energies missed by 3% on average. Before doubtful measurements were set aside those were 25 of 29, 10 of 15 and, for three hosts, 6%. No formation energy was checked against a measurement. In r²SCAN+rVV10, and mostly in Mo and W dichalcogenides, a cell about twice as large moved formation energies and levels by 0.02 eV on average (under 1% of the mean energy or gap), though a shallow carrier's can move by 0.2. In that functional VASP repeated 49 formation energies to 0.02 eV on average (0.7% of their mean size), and 99 levels to under 0.01 eV (0.3% of the gap). In 59 cases from across this kind, a search with three times the starts found an HSE06 state that was over 0.1 eV lower (4% of a typical gap) at 10 of 195 charges, by up to 0.85 eV, though at none in a Mo or W dichalcogenide.", "definitions": "A defect counts as named while its guests stay near their sites and no other atom leaves its own by most of a bond. Other defects of the same atoms, such as swaps, weren't searched in full. Charge transition levels are thermodynamic, between the lowest shapes and spins found at each charge, and include the weakly screened energy of charging a sheet in vacuum. Of the band gaps, only the screened hybrid's and G₀W₀'s have that energy too, so a level just beyond another method's edge (a negative depth) can be inside a free sheet's gap. The screened hybrid's depths can be a few tenths of an eV too large, as its gap is mostly wider than G₀W₀'s and lacks spin–orbit coupling. A substrate or a dielectric would narrow the gap, and make donors and acceptors shallower. A carrier spreads over the cell if its mean weight on the outer half of the atoms is over 60% of that on all. A charge that is only such a carrier isn't counted, and a method that doesn't hold a charge has no value for its levels. A defect that is positive at mid-gap acts as a donor, and one that is negative as an acceptor, while a neutral one may still be a deep trap. There two charges are given where a level lies within 0.1 eV, and a neutral defect's spread carrier counts as given up. The screening length is 2π times the in-plane polarisability. One-electron levels are Kohn–Sham eigenvalues above that method's valence band, aligned by the far atoms with no charge correction. They're among the ten bands on either side of the last filled one, less those that spread over the cell. Without spin or spin–orbit coupling each holds two electrons. HSE06's solid reservoirs have r²SCAN+rVV10's cells, which are scaled to its own minimum unless they hold layers, chains or molecules. In a limit that is rich in one of the host's elements, the monolayer sets the other's, and no further compound is considered. A method in which the monolayer is unstable against its elements has no such limits. Heights count from the bent sheet, and nearest atoms are in Å from the defect's middle, with z along the normal. Moments are Hirshfeld's. A small v is a vacancy.", "notes": ["W_ad(+2) is counted, in r²SCAN+rVV10 and the runs that start from it, with another shape. There: One W lies 0.70 Å beyond the sheet's outer plane of atoms, in line with a site of S on the sheet's far side along the normal, with 3 S at 2.27 Å and 3 Hf at 3.01, 3.04 and 3.06 Å.", "The charge +3 wasn't tried, and may be stable too.", "In HSE06 the charge -1 is stable over less than 0.15 eV, which is within the method's error.", "In the screened hybrid the charge -2 is stable over less than 0.15 eV, which is within the method's error."], "host_values": {"lattice_constants_Å": {"HSE06": [3.649], "r²SCAN+rVV10": [3.633], "rev-vdW-DF2": [3.629]}, "bonds_in_HSE06_Å": {"Hf–S": [2.55]}, "band_gap_eV": {"HSE06": 2.18, "screened hybrid": 3.05, "r²SCAN+rVV10": 1.63, "rev-vdW-DF2": 1.22, "r²SCAN+rVV10 with spin–orbit coupling": 1.56, "G₀W₀ from r²SCAN, on HSE06's structure": 3.04}, "valence_band_from_the_vacuum_eV": {"HSE06": -7.06, "screened hybrid": -7.5, "r²SCAN+rVV10": -6.71, "rev-vdW-DF2": -6.52, "r²SCAN+rVV10 with spin–orbit coupling": -6.64}, "static_screening_length_in_r²SCAN+rVV10_Å": 101.8, "carriers_trapped_by_the_perfect_sheet": {"about": "In the same cells and methods, the sheet with no defect was searched for a pair of holes or of electrons that traps itself, from joined atoms and broken bonds, and in HSE06 for a single carrier, from a few distortions. A positive depth means that they are lower trapped than in the band, and a negative one that the state is metastable. No barrier to trapping was calculated, and none of this was checked against a measurement.", "states": [{"carriers": "two holes", "structure_in_HSE06": "Of the host's atoms, these have drawn together: S–S from 3.65 to 2.09 Å. Of the host's atoms, these have drawn apart: Hf–S from 2.55 to 3.66 Å (×2). The sheet bends by 0.2 Å across the cell.", "transition": "(+2/0)", "above_the_valence_band_eV": {"HSE06": -0.27, "screened hybrid": 0.06, "r²SCAN+rVV10": -0.7}}]}, "formation_energy_eV_per_formula_unit": {"HSE06": -5.32, "r²SCAN+rVV10": -5.21, "rev-vdW-DF2": -4.72}}, "formation_energy_when_neutral_eV": {"from bcc W": {"HSE06": 3.86, "r²SCAN+rVV10": 3.93, "rev-vdW-DF2": 3.5}}, "energy_released_as_the_free_neutral_atom_joins_the_sheet_eV": {"HSE06": 3.81, "r²SCAN+rVV10": 4.43, "rev-vdW-DF2": 5.23}, "charge_with_the_Fermi_level_at_mid_gap": {"HSE06": "0", "screened hybrid": "0", "r²SCAN+rVV10": "0", "rev-vdW-DF2": "0"}, "charges_stable_within_the_gap": {"HSE06": [2, 1, 0, -1], "screened hybrid": [2, 1, 0, -1, -2]}, "charge_transition_levels": [{"transition": "(+2/+1)", "caution": "Some of these results are doubtful; see the notes after them.", "from_the_vacuum_eV": {"HSE06": -6.38, "screened hybrid": -6.36, "r²SCAN+rVV10": -6.42, "rev-vdW-DF2": -6.54, "r²SCAN+rVV10 with spin–orbit coupling": -6.43}, "above_the_valence_band_eV": {"HSE06": 0.68, "screened hybrid": 1.14, "r²SCAN+rVV10": 0.29, "rev-vdW-DF2": -0.02, "r²SCAN+rVV10 with spin–orbit coupling": 0.21}, "below_the_conduction_band_eV": {"HSE06": 1.5, "screened hybrid": 1.92, "r²SCAN+rVV10": 1.34, "rev-vdW-DF2": 1.24, "r²SCAN+rVV10 with spin–orbit coupling": 1.35}, "notes_on_the_results": {"caution": ["At the charge +2, r²SCAN+rVV10 has another shape or spin than HSE06, and rev-vdW-DF2 starts from that."]}}, {"transition": "(+1/0)", "from_the_vacuum_eV": {"HSE06": -6.12, "screened hybrid": -6.13, "r²SCAN+rVV10": -6.11, "rev-vdW-DF2": -6.21, "r²SCAN+rVV10 with spin–orbit coupling": -6.11}, "above_the_valence_band_eV": {"HSE06": 0.94, "screened hybrid": 1.37, "r²SCAN+rVV10": 0.59, "rev-vdW-DF2": 0.31, "r²SCAN+rVV10 with spin–orbit coupling": 0.53}, "below_the_conduction_band_eV": {"HSE06": 1.24, "screened hybrid": 1.69, "r²SCAN+rVV10": 1.03, "rev-vdW-DF2": 0.91, "r²SCAN+rVV10 with spin–orbit coupling": 1.03}}, {"transition": "(0/-1)", "from_the_vacuum_eV": {"HSE06": -4.88, "screened hybrid": -4.92, "r²SCAN+rVV10": -4.92, "r²SCAN+rVV10 with spin–orbit coupling": -4.91}, "above_the_valence_band_eV": {"HSE06": 2.17, "screened hybrid": 2.58, "r²SCAN+rVV10": 1.79, "r²SCAN+rVV10 with spin–orbit coupling": 1.73}, "below_the_conduction_band_eV": {"HSE06": 0.01, "screened hybrid": 0.48, "r²SCAN+rVV10": -0.16, "r²SCAN+rVV10 with spin–orbit coupling": -0.16}}, {"transition": "(-1/-2)", "from_the_vacuum_eV": {"HSE06": -4.4, "screened hybrid": -4.44, "r²SCAN+rVV10": -4.48, "r²SCAN+rVV10 with spin–orbit coupling": -4.46}, "above_the_valence_band_eV": {"HSE06": 2.66, "screened hybrid": 3.05, "r²SCAN+rVV10": 2.23, "r²SCAN+rVV10 with spin–orbit coupling": 2.18}, "below_the_conduction_band_eV": {"HSE06": -0.48, "screened hybrid": 0.0, "r²SCAN+rVV10": -0.61, "r²SCAN+rVV10 with spin–orbit coupling": -0.62}}], "agreement_of_the_methods": "HSE06, r²SCAN+rVV10 and rev-vdW-DF2 agree on the sign of the formation energy from the elements, and span 0.43 eV, or 11% of the largest. HSE06, screened hybrid, r²SCAN+rVV10 and rev-vdW-DF2 agree on its charge at mid-gap. From the vacuum, the 4 functionals' (+2/+1) levels span 0.18 eV, or 8% of HSE06's gap. From the vacuum, the 4 functionals' (+1/0) levels span 0.10 eV, or 5% of HSE06's gap. From the vacuum, the 3 functionals' (0/-1) levels span 0.04 eV, or 2% of HSE06's gap. From the vacuum, the 3 functionals' (-1/-2) levels span 0.08 eV, or 4% of HSE06's gap.", "states": [{"charge": 2, "method": "HSE06", "net_spin_μB": 2, "structure": "One W lies 0.94 Å beyond the sheet's outer plane of atoms, in line with a site of Hf along the normal, with 3 S at 2.31 Å and 1 Hf at 2.66 Å. The sheet bends by 0.1 Å across the cell.", "largest_moments_μB": ["W 1.46", "S 0.10", "S 0.10", "S 0.10"], "Bader_charges_e": ["W +1.10"], "one_electron_levels_in_the_gap_eV": {"HSE06": ["0.07: up, filled, 46% on S, 43% on W, 11% on Hf", "0.40 (×2): up, filled, 47% on W, 43% on S, 10% on Hf", "0.48: down, filled, 42% on W, 40% on S, 17% on Hf", "2.04 (×2): down, empty, 49% on Hf, 41% on S, 10% on W"], "r²SCAN+rVV10 with spin–orbit coupling": ["0.05: filled", "0.26: filled", "0.36: filled", "1.05: empty", "1.11: empty", "1.47: empty", "1.51: empty"]}, "charge_correction_eV": 2.1, "nearest_atoms": ["W 0.00 0.00 2.26", "S 0.00 2.13 1.39", "S 1.85 -1.07 1.39", "S -1.85 -1.07 1.39", "Hf 0.00 0.00 -0.39"], "next_states_found": [{"higher_by_eV": {"HSE06": 0.07}, "net_spin_μB": 2, "structure": "One W lies 0.72 Å beyond the sheet's outer plane of atoms, in line with a site of S on the sheet's far side along the normal, with 3 S at 2.27 Å and 3 Hf at 3.02, 3.05 and 3.07 Å."}, {"higher_by_eV": {"HSE06": 0.21}, "net_spin_μB": 0, "structure": "One W lies 0.65 Å beyond the sheet's outer plane of atoms, in line with a site of S on the sheet's far side along the normal, with 3 S at 2.23, 2.26 and 2.29 Å and 3 Hf at 2.80, 2.94 and 3.36 Å."}]}, {"charge": 1, "method": "HSE06", "net_spin_μB": 1, "structure": "One W lies 0.71 Å beyond the sheet's outer plane of atoms, in line with a site of S on the sheet's far side along the normal, with 3 S at 2.30 Å and 3 Hf at 2.87 (×2) and 3.20 Å.", "largest_moments_μB": ["W 0.64", "S 0.08", "S 0.08", "Hf 0.05"], "Bader_charges_e": ["W +0.85"], "one_electron_levels_in_the_gap_eV": {"HSE06": ["0.01: up, filled, 52% on W, 37% on S, 12% on Hf", "0.44: up, filled, 46% on S, 34% on W, 20% on Hf", "0.48: up, filled, 49% on S, 37% on W, 15% on Hf", "0.30: down, filled, 45% on W, 38% on S, 17% on Hf", "0.61: down, filled, 43% on S, 34% on W, 23% on Hf", "1.71: down, empty, 42% on S, 35% on Hf, 23% on W"], "r²SCAN+rVV10 with spin–orbit coupling": ["0.09: filled", "0.36: filled", "0.40: filled", "0.51: filled", "1.03: empty", "1.51: empty"]}, "charge_correction_eV": 0.56, "nearest_atoms": ["W 0.00 0.00 2.15", "S -0.17 -2.21 1.56", "S 1.93 1.12 1.59", "S -2.00 0.97 1.56", "Hf 1.66 -1.04 0.06", "Hf -0.07 1.97 0.06", "Hf -1.94 -1.11 -0.15", "S -0.07 -0.03 -1.52"], "next_states_found": [{"higher_by_eV": {"HSE06": 0.16}, "net_spin_μB": 1, "structure": "One W lies 0.57 Å beyond the sheet's outer plane of atoms, in line with a site of S on the sheet's far side along the normal, with 3 S at 2.31 Å and 3 Hf at 2.92 (×2) and 2.94 Å."}, {"higher_by_eV": {"HSE06": 0.54}, "net_spin_μB": 1, "structure": "One W lies 0.85 Å beyond the sheet's outer plane of atoms, in line with a site of Hf along the normal, with 3 S at 2.31 Å and 1 Hf at 2.56 Å."}]}, {"charge": 0, "method": "HSE06", "net_spin_μB": 0, "structure": "One W lies 0.68 Å beyond the sheet's outer plane of atoms, in line with a site of S on the sheet's far side along the normal, with 3 S at 2.31 Å and 3 Hf at 2.88 Å.", "Bader_charges_e": ["W +0.68"], "one_electron_levels_in_the_gap_eV": {"HSE06": ["0.17: filled, 47% on W, 36% on S, 17% on Hf", "0.55 (×2): filled, 44% on S, 33% on W, 23% on Hf"], "r²SCAN+rVV10 with spin–orbit coupling": ["0.01 (×2): filled", "0.42 (×2): filled", "0.46 (×2): filled"]}, "nearest_atoms": ["W 0.00 0.00 2.15", "S 1.94 1.12 1.58", "S 0.00 -2.24 1.58", "S -1.94 1.12 1.57", "Hf 1.74 -1.00 0.08", "Hf -1.74 -1.00 0.08", "Hf 0.00 2.01 0.08", "S 0.00 0.00 -1.51"]}, {"charge": -1, "method": "HSE06", "net_spin_μB": 1, "structure": "One W lies 0.69 Å beyond the sheet's outer plane of atoms, in line with a site of S on the sheet's far side along the normal, with 3 S at 2.32 Å and 3 Hf at 2.88 (×2) and 2.90 Å.", "largest_moments_μB": ["W 0.80", "S 0.05"], "Bader_charges_e": ["W +0.58"], "one_electron_levels_in_the_gap_eV": {"HSE06": ["0.26: up, filled, 47% on W, 35% on S, 18% on Hf", "0.53: up, filled, 40% on S, 36% on W, 23% on Hf", "0.67: up, filled, 40% on S, 33% on W, 27% on Hf", "1.53: up, filled, 47% on W, 33% on S, 20% on Hf", "0.52: down, filled, 39% on W, 36% on S, 25% on Hf", "0.78: down, filled, 40% on S, 31% on Hf, 30% on W", "0.83: down, filled, 39% on S, 31% on Hf, 30% on W"], "r²SCAN+rVV10 with spin–orbit coupling": ["0.09: filled", "0.21: filled", "0.42: filled", "0.54 (×2): filled", "0.61: filled", "1.38: filled"]}, "charge_correction_eV": 0.39, "nearest_atoms": ["W 0.00 0.00 2.16", "S 0.00 -2.23 1.57", "S 1.95 1.11 1.56", "S -1.95 1.11 1.56", "Hf 1.74 -1.02 0.10", "Hf -1.73 -1.01 0.08", "Hf 0.00 1.99 0.05", "S 0.01 -0.02 -1.52"]}, {"charge": -2, "method": "HSE06", "net_spin_μB": 2, "structure": "One W lies 0.71 Å beyond the sheet's outer plane of atoms, in line with a site of S on the sheet's far side along the normal, with 3 S at 2.31 Å and 3 Hf at 2.91 Å.", "largest_moments_μB": ["W 1.51", "S 0.08", "S 0.08", "S 0.08", "Hf 0.05", "Hf 0.05", "Hf 0.05"], "Bader_charges_e": ["W +0.49"], "one_electron_levels_in_the_gap_eV": {"HSE06": ["0.44: up, filled, 46% on W, 33% on S, 21% on Hf", "0.71 (×2): up, filled, 37% on S, 36% on W, 27% on Hf", "1.67 (×2): up, filled, 46% on W, 32% on S, 22% on Hf", "0.86: down, filled, 36% on S, 33% on Hf, 32% on W", "1.09 (×2): down, filled, 38% on Hf, 36% on S, 26% on W"], "r²SCAN+rVV10 with spin–orbit coupling": ["0.23: filled", "0.41: filled", "0.54: filled", "0.63: filled", "0.74: filled", "0.79: filled", "1.41: filled", "1.47: filled"]}, "charge_correction_eV": 1.77, "nearest_atoms": ["W 0.00 0.00 2.18", "S -1.93 1.12 1.56", "S 1.93 1.12 1.56", "S 0.00 -2.23 1.56", "Hf 0.00 2.01 0.08", "Hf -1.74 -1.00 0.08", "Hf 1.74 -1.00 0.08", "S 0.00 0.00 -1.52"]}], "lowest_neutral_shapes_of_the_search": [{"method": "r²SCAN+rVV10, roughly, in the small cell", "above_the_lowest_eV": 0.0, "net_spin_μB": 0, "structure": "One W lies 0.66 Å beyond the sheet's outer plane of atoms, in line with a site of S on the sheet's far side along the normal, with 3 S at 2.31 Å and 3 Hf at 2.87 Å."}, {"method": "r²SCAN+rVV10, roughly, in the small cell", "above_the_lowest_eV": 0.88, "net_spin_μB": 0, "structure": "One W lies 0.42 Å beyond the sheet's outer plane of atoms, in a hollow, with 3 S at 2.25 and 2.38 (×2) Å and 3 Hf at 2.51 and 3.37 (×2) Å. Of the host's atoms, these have drawn apart: Hf–S from 2.54 to 3.96 Å. The sheet bends by 0.1 Å across the cell."}, {"method": "r²SCAN+rVV10, roughly, in the small cell", "above_the_lowest_eV": 0.98, "net_spin_μB": 4, "structure": "One W lies 0.71 Å beyond the sheet's outer plane of atoms, in line with a site of S on the sheet's far side along the normal, with 3 S at 2.30 (×2) and 2.34 Å and 3 Hf at 2.89 and 3.12 (×2) Å."}, {"method": "r²SCAN+rVV10, roughly, in the small cell", "above_the_lowest_eV": 1.13, "net_spin_μB": 0, "structure": "One W lies 0.76 Å beyond the sheet's outer plane of atoms, in line with a site of Hf along the normal, with 3 S at 2.30 Å and 1 Hf at 2.47 Å."}], "run_times": ["r²SCAN+rVV10 single point in our DFT code (36 atoms): 14 s on 4 vCPUs (AMD EPYC).", "r²SCAN+rVV10 rough relaxations of the search, up to eight in turn, in our DFT code, 19 runs (37 atoms): 57 to 3,140 s each on 4 vCPUs (AMD EPYC 9755).", "relaxations with a learned potential, and not DFT (37 atoms): 6 s on one shared H100.", "r²SCAN+rVV10 single point in our DFT code, 7 runs (108 to 109 atoms): 43 to 206 s each on 16 vCPUs (AMD EPYC, AMD EPYC 9755, Intel Xeon 6975P-C).", "r²SCAN+rVV10 relaxation in our DFT code, 13 runs (109 atoms): 146 to 796 s each on 16 vCPUs (AMD EPYC 9755, Intel Xeon 6975P-C).", "HSE06 single point in our DFT code (108 atoms): 17 s on one H200.", "HSE06 relaxation in our DFT code, 14 runs (109 atoms): 16 to 42 s each on one H100.", "HSE06 search for a lower electronic state in our DFT code, 7 runs (109 atoms): 37 to 182 s each on one H100.", "r²SCAN+rVV10 search for a lower electronic state in our DFT code, 7 runs (109 atoms): 350 to 3,223 s each on 16 vCPUs (AMD EPYC 9755, Intel Xeon 6975P-C).", "screened hybrid single point in our DFT code (108 atoms): 38 s on one H200.", "screened hybrid single point with a search for a lower electronic state in our DFT code, 5 runs (109 atoms): 51 to 223 s each on one H100.", "rev-vdW-DF2 single point in our DFT code (108 atoms): 30 s on 16 vCPUs (AMD EPYC).", "rev-vdW-DF2 relaxation with a search for a lower electronic state in our DFT code, 5 runs (109 atoms): 157 to 516 s each on 16 vCPUs (AMD EPYC 9755, Intel Xeon 6975P-C).", "r²SCAN+rVV10 spin–orbit single point in our DFT code (108 atoms): 22 s on one H100.", "r²SCAN+rVV10 spin–orbit single point with a search for a lower electronic state in our DFT code, 5 runs (109 atoms): 23 to 49 s each on one H100."]}